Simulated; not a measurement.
{"formula": "Mg14NbSb", "space_group": "Amm2", "property": "Mössbauer parameters", "of": {"nucleus": "121Sb"}, "method": {"name": "r²SCAN", "program": "dft", "known_error": "In our tests its isomer shifts missed 16 measured ones by 0.5 mm/s on average, and its quadrupole couplings missed 83 measured ones of various elements, three of them Sb's, by 10% in the median."}, "notes": ["The parameters are for atoms at rest. Velocities are for the γ ray of 37.13 keV. The coupling is eQVzz, for the ground level's tabulated quadrupole moment Q of −543 mb (Stone, IAEA, INDC(NDS)-0833, 2021).", "The hyperfine field rests on the calculated magnetic order, leaves out its orbital and dipolar parts, and isn't given as a value. At Sb in Pd₂MnSb it was 15% too large (Phys. Rev. C 13, OSTI 7362589).", "The isomer shift is against InSb, from the density at the nucleus by a straight line that is fitted to the measured shifts of 16 sites. In our tests that line put InSb itself at +0.47 mm/s, and not at zero. How well it ranks similar crystals hasn't been tested.", "Spin–orbit coupling is left out, which can move the gradients at and beside Sb. In our tests it moved some heavy elements' by next to nothing, and Bi's in Bi₂Se₃ by over half.", "The gradients are those of the magnetic state, whose order, uneven filling of the orbitals or slight distortion can give a site a gradient or an asymmetry that the structure's symmetry forbids.", "The remaining notes are on the crystal's structure and ground state.", "r²SCAN can give a metal moments that are too large, or that the real one lacks, and can choose the wrong order."], "caution": "The crystal's structure or ground state is in some doubt; see the notes after the results.", "structure": {"cell": {"a": 10.281, "b": 6.239, "c": 10.948}, "sites": [["Mg", "2a", 0, 0, -0.0003], ["Mg", "2a", 0, 0, 0.5], ["Mg", "4c", 0.2483, 0, 0.667], ["Mg", "4c", 0.2528, 0, 0.1621], ["Mg", "4d", 0, 0.2495, 0.2505], ["Mg", "4e", 0.5, 0.2478, 0.2486], ["Mg", "8f", 0.2535, 0.2456, 0.9158], ["Nb", "2b", 0.5, 0, 0.9984], ["Sb", "2b", 0.5, 0, 0.5024]], "relaxed_in": "r²SCAN", "starting_structure": "a calculated one from the Alexandria database"}, "values": {"sites": {"Sb": {"isomer_shift_mm_per_s": -0.07, "quadrupole_coupling_mm_per_s": -4.12, "Vzz_1e21_V_per_m2": 9.4, "asymmetry": 0.25, "Vzz_axis": "along a", "contact_hyperfine_field_T": null}}}, "ground_state": {"method": "r²SCAN", "program": "dft", "energy_above_hull_meV_per_atom": 113, "magnetic_order": "antiferromagnetic"}, "notes_on_the_results": {"notes": ["At Sb the calculation gives a contact hyperfine field of size 5.0 T.", "By Löwdin's projections, Sb's valence shell holds 1.81 s and 4.48 p electrons, of which the p orbital along the axis of Vzz holds 1.50 electrons, and the two across it 1.49 each on average. These counts move charge from anions to cations, so they compare only between sites with like neighbours, and to about 0.03 electron. In our tests an imbalance of under 0.2 electron followed the gradient poorly. In a few test crystals an s electron was worth about −19 mm/s of shift, and a p electron +1.", "The remaining notes are on the crystal's structure and ground state.", "Another structure of this formula, one from the Materials Project in space group P-6m2, lies 7 meV per atom below the crystal."]}, "run_times": {"this_property": ["r²SCAN single point with electric field gradients, 2 runs (32 atoms, spin-polarised): 2.8 min (80 k-points) and 4.5 min (160 k-points) on 16 vCPUs (Intel Xeon).", "r²SCAN single point (32 atoms, 384 k-points, spin-polarised): 12 min on 16 vCPUs (Intel Xeon).", "Together these used 5.2 vCPU-hours."]}}